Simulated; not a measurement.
{"material": "amorphous Ge₃₃Sb₂₀Se₄₇", "nominal_atomic_percent": {"Ge": 33.0, "Sb": 20.0, "Se": 47.0}, "how_its_cells_were_made": "A learned potential (a NEP) cooled 6 melts of about 100 atoms (starting temperature 1200 K) at 0.7 K/ps, under 0.3 GPa, and another, PET-MAD, annealed them. VASP, in r²SCAN+rVV10 without spin, then relaxed each glass's atoms and volume at 0 K. The melts were cooled under a load, which was chosen to bring six trial glasses near their measured densities. So fast a quench leaves more disorder than a real glass has, and the composition may really crystallise or unmix.", "cell": "Number 4 of 6. One cell's values scatter about the glass's.", "atoms_in_the_cell": {"Ge": 33, "Sb": 20, "Se": 47}, "structure": {"method": "A learned potential's quench, last relaxed in r²SCAN+rVV10 by our DFT code.", "cubic_cell_side_angstrom": 14.056, "positions_angstrom": {"Ge": [[3.09, 12.51, 12.2], [11.97, 9.82, 4.56], [11.2, 9.2, 10.5], [13.15, 5.11, 6.75], [2.81, 3.03, 1.35], [0.08, 11.75, 2.84], [1.46, 5.6, 7.87], [11.45, 6.68, 7.89], [7.82, 3.69, 10.37], [13.19, 10.91, 11.08], [1.61, 10.78, 11.13], [7.49, 4.8, 13.52], [3.45, 8.95, 13.98], [4.16, 9.14, 9.82], [7.58, 8.37, 8.65], [10.67, 5.91, 0.14], [9.35, 7.69, 6.94], [4.43, 3.65, 11.29], [4.61, 11.93, 5.52], [9.15, 3.5, 3.03], [0.38, 12.9, 0.5], [5.9, 9.38, 12.24], [7.96, 12.18, 8.51], [3.02, 3.99, 3.64], [0.28, 1.62, 3.66], [2.84, 12.44, 7.47], [11.24, 11.48, 7.46], [13.11, 7.55, 1.39], [3.33, 4.65, 13.54], [3.61, 1.04, 12.23], [1.61, 7.4, 1.16], [0.04, 13.98, 12.12], [1.15, 13.44, 4.28]], "Sb": [[6.07, 1.72, 3.13], [6.9, 0.21, 10.0], [3.86, 1.35, 6.25], [10.58, 1.11, 8.16], [11.84, 1.54, 4.56], [9.82, 13.49, 1.84], [6.17, 12.41, 0.73], [10.68, 12.96, 13.16], [12.66, 4.63, 10.84], [0.17, 8.93, 5.73], [1.3, 1.58, 9.04], [11.08, 2.06, 1.79], [5.21, 3.62, 5.07], [7.51, 9.68, 2.74], [8.77, 3.19, 7.1], [9.99, 6.01, 3.59], [5.96, 6.19, 8.19], [5.22, 6.7, 2.74], [8.47, 1.55, 4.72], [2.48, 6.57, 3.62]], "Se": [[11.29, 3.97, 5.46], [1.38, 3.07, 5.19], [4.84, 6.52, 0.12], [8.04, 8.68, 10.96], [9.85, 4.04, 13.02], [7.9, 6.66, 5.34], [10.01, 11.4, 9.64], [3.42, 13.9, 9.33], [2.35, 8.53, 11.7], [6.55, 2.69, 12.33], [0.66, 13.17, 6.62], [3.72, 0.93, 0.67], [12.23, 5.26, 1.84], [1.28, 2.05, 11.68], [5.47, 11.84, 11.81], [12.74, 11.27, 13.51], [4.97, 9.27, 2.93], [10.54, 5.98, 9.98], [12.54, 8.76, 8.45], [12.69, 3.06, 8.82], [2.87, 3.6, 8.4], [7.02, 12.14, 3.31], [7.05, 3.85, 1.84], [0.46, 2.51, 1.44], [12.06, 7.54, 13.2], [12.07, 1.07, 12.78], [9.31, 13.1, 6.72], [9.33, 1.03, 10.48], [2.43, 11.5, 0.32], [11.53, 9.14, 2.31], [6.52, 2.38, 8.47], [1.18, 5.67, 13.55], [12.06, 12.19, 4.14], [6.0, 13.78, 6.37], [6.52, 10.36, 7.77], [8.8, 6.86, 1.26], [1.34, 9.76, 3.55], [13.29, 13.06, 9.95], [7.86, 0.29, 0.28], [2.15, 10.39, 8.77], [9.87, 9.84, 5.84], [0.65, 6.02, 10.13], [3.73, 7.48, 8.03], [7.67, 10.31, 0.11], [5.98, 5.7, 10.75], [3.51, 13.74, 4.03], [13.42, 6.68, 4.77]]}}, "density": {"method": "The volume that VASP's r²SCAN+rVV10 gave after the learned potential's quench.", "known_error": "It was about 4% under the measured density in 32 chalcogenide glasses and films.", "g_per_cm3": 5.11}, "thermal_conductivity": {"method": "Calculated by the harmonic theory of Allen and Feldman, in r²SCAN+rVV10 without spin, by our plane-wave PAW DFT code. That relaxed the cell's atoms again at its volume, to 0.003 eV/Å, and found its force constants by perturbation theory, at 300 eV and Γ. They were interpolated to 4×4×4 wavevectors, with the long-ranged forces of the Born charges. A mode's diffusivity sums its couplings to the others by the heat flux, and we gave that sum's delta function a Gaussian's standard deviation of 0.37 meV, which is four spacings of the lower half of the modes. The modes have Bose–Einstein statistics, and the structure is frozen at every temperature. Anharmonicity, the long free paths of sound waves, any electrons' heat and a film's interfaces are left out.", "known_error": "It usually reads low, and it failed its check on changes. For about 35 chalcogenide glasses and films at room temperature, it gave a median of about 0.75 of the measured value, and 0.6 to 1.15 for eight in ten. Most bulk selenides read about 0.7, as did Ge₂Sb₂Te₅, the best-measured film, while one laboratory's films and two Te-rich glasses mostly read high. It followed the changes among bulk Ge–Ga–Se glasses, but among like tellurides it did worse than assuming none. Other temperatures are unchecked, and many such glasses soften or crystallise below 600 K.", "at_300_k_w_per_m_k": 0.198, "along_x_y_and_z_at_300_k_w_per_m_k": [0.199, 0.2, 0.195], "by_temperature_w_per_m_k": {"100 K": 0.177, "150 K": 0.189, "200 K": 0.194, "250 K": 0.197, "300 K": 0.198, "400 K": 0.199, "500 K": 0.2, "600 K": 0.2}}, "dielectric_response": {"method": "Perturbation theory in r²SCAN+rVV10 by our DFT code, on one shifted k-point, with the ions' part from the harmonic modes at Γ. One soft mode can dominate that part in a cell.", "known_error": "These weren't checked against measurements, and defect levels in a quenched cell's gap can inflate them. In 99 chalcogenide cells the electronic constant was a median 6% above that of a method in VASP, and the static one 9%. In this cell, the program warned that the k-points may be too few for this response.", "electronic_dielectric_constant": 12.6, "static_dielectric_constant": 26.4, "mean_born_charges_e": {"Ge": 2.09, "Sb": 1.93, "Se": -2.29}}, "run_times": ["r²SCAN+rVV10 relaxation, perturbation theory with a field and Allen–Feldman sums in our DFT code (100 atoms): 936 s on 16 vCPUs (AMD EPYC)."]}